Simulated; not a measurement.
{"series": "The Sc adatom on Al2Sc (C15)", "what_changes": "the face", "about": "These values are gathered from the members' own records, and the series may have further members that aren't given here. A pair of members is compared in the methods that have both. The methods disagree on it if two put it in opposite orders, each by more than any stated margin, and it's otherwise too close to tell if one is within that margin. Signs are counted likewise. A percentage is null where the mean size is within the margin. Agreement between methods doesn't show that they're right.", "quantities": [{"quantity": "its migration barrier in the easiest direction, in eV", "methods_and_checks": ["Plane-wave DFT, on the structures of each member's meta-GGA, which began from a learned potential's search. PBEsol and RPBE are single points. A migration barrier is the highest saddle of the lowest route found on which the defect advances without end, over the lowest form that has the same atoms, which needn't lie on that route. The faces are bare and relaxed, and are ideal cuts unless a note says otherwise. A plane's energy here is the mean of an ideal cut's two sides, so a single face of another plane can be lower. This method missed its lab check. The main method differed from 11 measured barriers of a metal's own adatom, on faces of Al, Cu, Ir, Rh and W, by 22% on average (9 too high), and gave no value for 1 more. Our limit for passing is 20%. Vacancies, formation energies and compounds' faces are unchecked."], "members": [{"member": "(100)"}, {"member": "(110)", "note": "Its cell has 96 sites. In r²SCAN the Sc adatom on (110) rests at 0 K as Sc on Al's site and Al adatom, which is 0.41 eV lower, and its barrier counts from there. From the route's own lowest form its barrier is 1.38 eV in r²SCAN. A route's highest point is one of its forms, since no barrier beyond that was resolved. A limiting hop's elastic band was stopped when it had nearly converged, or the program doubted it. The search found other magnetic states, lower by up to 0.32 eV in r²SCAN. Their energies are used, but their structures weren't relaxed again. r²SCAN tends to overstate metals' magnetism. In r²SCAN the Al adatom on (110) forms for under 0.15 eV, so in equilibrium this face wouldn't stay as it was cut.", "r²SCAN": 1.79, "PBEsol": 1.78, "RPBE": 1.71}, {"member": "(111)", "note": "Its cell has 60 sites. The search found other magnetic states, lower by up to 0.10 eV in r²SCAN. Their energies are used, but their structures weren't relaxed again. r²SCAN tends to overstate metals' magnetism.", "r²SCAN": 1.89, "PBEsol": 1.89, "RPBE": 1.74}]}, {"quantity": "its activation energy in the easiest direction, with its effective formation from the bulk at the exact composition, in eV", "methods_and_checks": ["Plane-wave DFT, on the structures of each member's meta-GGA, which began from a learned potential's search. PBEsol and RPBE are single points. A migration barrier is the highest saddle of the lowest route found on which the defect advances without end, over the lowest form that has the same atoms, which needn't lie on that route. The faces are bare and relaxed, and are ideal cuts unless a note says otherwise. A plane's energy here is the mean of an ideal cut's two sides, so a single face of another plane can be lower. This method missed its lab check. The main method differed from 11 measured barriers of a metal's own adatom, on faces of Al, Cu, Ir, Rh and W, by 22% on average (9 too high), and gave no value for 1 more. Our limit for passing is 20%. Vacancies, formation energies and compounds' faces are unchecked."], "members": [{"member": "(100)"}, {"member": "(110)", "note": "Its cell has 96 sites. In r²SCAN the Sc adatom on (110) rests at 0 K as Sc on Al's site and Al adatom, which is 0.41 eV lower, and its barrier counts from there. From the route's own lowest form its barrier is 1.38 eV in r²SCAN. A route's highest point is one of its forms, since no barrier beyond that was resolved. A limiting hop's elastic band was stopped when it had nearly converged, or the program doubted it. The search found other magnetic states, lower by up to 0.32 eV in r²SCAN. Their energies are used, but their structures weren't relaxed again. r²SCAN tends to overstate metals' magnetism. In r²SCAN the Al adatom on (110) forms for under 0.15 eV, so in equilibrium this face wouldn't stay as it was cut.", "r²SCAN": 2.38, "PBEsol": 2.47, "RPBE": 2.24}, {"member": "(111)", "note": "Its cell has 60 sites. The search found other magnetic states, lower by up to 0.10 eV in r²SCAN. Their energies are used, but their structures weren't relaxed again. r²SCAN tends to overstate metals' magnetism.", "r²SCAN": 2.31, "PBEsol": 2.26, "RPBE": 2.13}]}]}